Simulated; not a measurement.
{"film": "amorphous In–Ga–Zn oxide (In:Ga:Zn = 1:1:4)", "defect": "one added H", "method": "Plane-wave PAW DFT in VASP 6.6.1, with the potentials In_d, Ga_d_GW, Zn, O and H, at 450 eV, in a periodic amorphous cell of about 72 metal atoms, made self-consistent at the one k-point (¼, ¼, ¼). Each run begins with a rough one in PBEsol, which in a charged cell gives a BRMIX warning, as it starts from neutral atoms. Every run is a single point at a structure that r²SCAN relaxed in our DFT code, in a cell that a learned potential had quenched. A defect's structure is a minimum from a search about one site. It needn't be the lowest there, nor its charge the stable one. The cell has one defect for about 100 O, and a uniform background cancels any charge. Its O are matched to the perfect film's by the least movement, which also names any vacant site, and a distance from the defect is from the nearest of that site and its H. r²SCAN and LAK are meta-GGAs, and HSE06 is a screened hybrid. A shift is a core electron's binding energy, as XPS sees it, less its element's mean in the perfect cell. An initial-state shift has no hole, and is that of the depth of r²SCAN's 1s level, for the metals too. A shift with the hole comes from the cost in total energy of taking an electron from one atom's O 1s, In 3d, Ga 2p or Zn 2p shell and out of the cell, while the valence electrons relax, without spin, and the atoms and the other core electrons are held. That cost less the 1s level's depth is set against its mean over eight O, or two atoms of that metal, drawn at random from the perfect cell, and the difference is added to the initial-state shift. A defect's cell is aligned with the perfect one on the levels of the half of the atoms that lie furthest from the defect. The atoms described are any hydroxyl's O, the nearest metal to any H on metal and, where electrons are trapped, the nearby metal or pair of metals whose spheres gain most s electrons in r²SCAN. Beside an H, those must also match the metals that hold the electrons in our DFT code. If that leaves no O or no metal, the most changed one is added, which is that within 4 Å whose 1s level the defect moves most, up or down. In, Ga and Zn count as bonded to O within 2.65, 2.35 and 2.5 Å, and to H within 2.45, 2.2 and 2.25, and H to O within 1.3.", "film's_making": "The film is modelled by 6 cubic, periodic and stoichiometric cells of 156 atoms, with no surface and no hydrogen of their own. A learned potential cooled each from a melt, at 10 K/ps from 1,900 to 700 K, at no pressure. 2 more of this film's cells were dropped for beginning to crystallise. r²SCAN relaxed the cells to zero pressure, though a cube keeps a shear stress of about 1 GPa, and aged them: it put a vacancy (neutral, and +2) or a proton at each O, or a hydride beside each metal atom, relaxed, undid that and relaxed again, and kept any form that was over 0.04 eV lower with no O–O or metal–metal bond. A wider search can still find lower ones. A sputtered or ALD film isn't made so, and its structure may differ.", "known_errors": "An initial-state shift can have the wrong sign beside a defect: in our first 450 or so defects, r²SCAN's hole added 0.4 to 1.0 eV at a hydroxyl, and took 0.3 to 1.0 eV from a metal with trapped electrons, 0.2 ± 0.1 from a hydride's metal and 0.1 ± 0.2 from an O beside a vacancy. Beside a charged defect that was alone, with no free carriers, the shifts would be roughly 0.2 eV higher for each positive charge and lower for each negative one, which can be 100% of them, and that isn't added. The few drawn atoms leave the zero of the shifts with a hole unsure by about 0.04 eV, or 8% of a shift of 0.5 eV. In five defects' cells, a cutoff of 600 eV or four k-points moved r²SCAN's shifts by at most 0.01 eV, or 2% of their mean size. Between gases, such shifts were within about 5% of those of PySCF with all electrons, though each metal had only two or three gases. No larger cell was tried, and no second code has repeated a film.", "lab_check": "Against hydroxyls' measured O 1s shifts in eight crystalline hydroxides and oxyhydroxides, r²SCAN's were 14% (0.16 eV) off on average, mostly too small, which passes our bar of 25%. LAK's and HSE06's were 12% off. In amorphous InGaZnO₄, ZnGa₂O₄ and ZnAl₂O₄, seven separations of O 1s from a metal's line, less the same in that metal's own oxide, were 92% (0.23 eV) off in r²SCAN, which misses that bar, though the sources themselves scatter by 0.1 to 0.3 eV. The shifts of metal–metal bonds in GaSe and InSe had the right sign and were 33% too small, but are too few for a test. No shift at a vacancy or a hydride was checked.", "series": "XPS shifts: added H atoms in amorphous In–Ga–Zn oxide (In:Ga:Zn = 1:1:4)", "cell": {"name": "cell 3, site 128", "atoms_with_no_defect": "In12 Ga12 Zn48 O84", "side_Å": 12.46, "film's_density_g/cm³": 5.7}, "charge": "−1", "hydrogen_is": "H on metal", "atoms_within_4_Å_of_the_defect_or_described_below,_by_their_numbers_in_this_cell,_xyz_in_Å": "H 156: 0.00 0.00 0.00; Zn 62: 0.38 -1.04 -1.26; In 9: 0.87 1.49 -0.61; O 107: -0.18 -1.85 1.26; O 101: -0.90 2.40 0.09; Zn 34: -0.84 1.54 1.94; O 118: 0.73 0.39 -2.57; O 78: 2.36 0.92 0.94; O 125: 2.13 -1.61 -0.56; O 102: -2.70 0.11 -1.13; O 128: -0.99 -2.21 -1.78; O 99: 0.37 0.45 3.09; Ga 23: -3.11 -0.52 0.54; O 126: -2.36 0.13 2.19; Zn 51: 1.64 -2.49 1.22; Ga 13: 3.31 -0.26 -0.17; Zn 28: -2.45 2.02 -1.14; In 0: -1.06 -3.34 0.11; Ga 22: 2.19 0.13 2.87; In 3: -1.30 -1.66 3.00; Zn 44: -2.33 -1.05 -2.66; O 108: 3.34 0.91 -1.62; O 150: 1.49 3.36 -1.10; O 110: -3.10 -2.41 0.40", "about_this_form": ["This form came from a search for H on metal, which usually isn't the lowest at this charge: in r²SCAN a hydroxyl beside a metal–metal bond is often lower."], "atoms": [{"line": "O 1s of atom 101", "is": "the most changed O within 4 Å", "neighbours_(and_how_many_O_each_metal_has)": "Zn at 2.02 Å (5 O), Zn at 2.04 Å (4 O), In at 2.11 Å (4 O), Zn at 2.19 Å (6 O)", "from_the_defect_Å": 2.56, "in_the_perfect_film": "Zn at 1.96 Å (4 O), In at 2.06 Å (5 O), Zn at 2.07 Å (5 O), Zn at 2.24 Å (5 O)", "moved_from_there_Å": 1.38, "initial-state_shift_in_r²SCAN_eV": -0.74, "of_which_the_change_from_the_perfect_film_eV": -0.54, "shift_with_the_hole_eV": {"r²SCAN": -1.05, "LAK": -1.09, "HSE06": -1.09}}, {"line": "Zn 2p of atom 62", "is": "the nearest metal to an H on metal", "neighbours": "O at 1.87, 1.97 and 1.97 Å; H at 1.68 Å; nearest metal In at 2.66 Å", "from_the_defect_Å": 1.68, "in_the_perfect_film": "O at 1.91, 2.07, 2.10, 2.13 and 2.19 Å; nearest metal In at 2.67 Å", "moved_from_there_Å": 0.67, "initial-state_shift_in_r²SCAN_eV": 0.36, "of_which_the_change_from_the_perfect_film_eV": 0.37, "shift_with_the_hole_eV": {"r²SCAN": 0.1, "LAK": 0.02, "HSE06": 0.07}}], "other_atoms_within_4_Å": {"columns": "the atom (and its neighbours), its distance from the defect in Å, its initial-state shift in r²SCAN, and the change in that from the perfect film, in eV", "rows": ["In 9 (4 O and 1 H, was 5 O) 1.83 -0.06 -0.13", "O 107 (In2Zn, was In2Zn2) 2.25 -0.27 -0.30", "Zn 34 (4 O) 2.62 0.06 0.43", "O 118 (In2Zn2) 2.70 -0.22 0.00", "O 78 (InGa2Zn) 2.70 0.20 -0.07", "O 125 (GaZn3) 2.73 0.30 0.11", "O 102 (GaZn2) 2.92 -0.42 0.05", "O 128 (InZn3) 3.00 -0.23 0.16", "O 99 (GaZn2) 3.14 -0.19 0.04", "Ga 23 (4 O) 3.20 0.02 -0.01", "O 126 (InGaZn2) 3.22 0.50 0.13", "Zn 51 (4 O) 3.22 -0.10 -0.13", "Ga 13 (4 O) 3.32 0.13 -0.14", "Zn 28 (5 O) 3.38 -0.46 -0.40", "In 0 (6 O) 3.50 -0.22 -0.03", "Ga 22 (5 O) 3.61 -0.12 -0.02", "In 3 (5 O) 3.67 0.29 -0.06", "Zn 44 (4 O) 3.68 -0.41 0.11", "O 108 (InGaZn, was In2GaZn) 3.82 0.18 -0.43", "O 150 (InZn3) 3.84 -0.12 -0.46", "O 110 (In2GaZn) 3.95 0.32 0.10"]}, "initial-state_shifts_in_r²SCAN_of_the_cell's_84_O": {"mean_change_from_the_perfect_film_of_the_12_within_4_Å_eV": -0.1, "greatest_eV": {"here": 0.69, "at_the_same_sites_in_the_perfect_film": 0.78}, "number_over_+0.8_eV": {"here": 0, "at_the_same_sites_in_the_perfect_film": 0}}, "rough_addition_to_the_shifts_beside_the_defect_if_it_were_alone,_with_no_background_or_free_carriers,_as_a_point_charge_in_the_film's_calculated_static_permittivity_eV": -0.22, "mean_seconds_for_one_hole_on_16_vCPUs,_with_the_last_two_starting_from_r²SCAN's_orbitals": {"the start in PBEsol": 242, "r²SCAN": 384, "LAK": 337, "HSE06": 2638}, "run_times": ["r²SCAN ground state, with core levels and field gradients, in VASP, 2 runs (156 to 157 atoms): 456 to 598 s each on 16 vCPUs (AMD EPYC, Intel Xeon).", "single points with a core hole in r²SCAN, then LAK, then HSE06, in VASP, 2 runs (157 atoms): 3,392 to 3,815 s each on 16 vCPUs (AMD EPYC, Intel Xeon).", "LAK ground state, with core levels and field gradients, in VASP (157 atoms): 369 s on 16 vCPUs (AMD EPYC).", "HSE06 ground state, with core levels and field gradients, in VASP (157 atoms): 2,894 s on 16 vCPUs (AMD EPYC)."]}